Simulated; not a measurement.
{"formula": "HfCo4Au", "space_group": "F-43m", "property": "magnetic moments under pressure", "method": {"name": "r²SCAN, from cells of slightly less and more volume with the shape and atoms relaxed, at 0 K", "program": "dft", "known_error": "In our tests of r²SCAN on three strongly magnetic metals, the net moment's fall with pressure was within 12% of the measured one in two of them, but three times too small in YFe₂, and in 29 crystals whose d ln m/d ln V was 1 or more, another meta-GGA found no magnetic order in half, and typically differed by a factor of two in the rest."}, "notes": ["The values leave out spin–orbit coupling.", "The remaining notes are on the crystal's structure and ground state.", "r²SCAN puts the magnetic metals Cr, Fe and Co too low in energy beside many of their compounds, so one that has been made can seem unstable, most of all where that element is among its competing phases.", "r²SCAN can give a metal moments that are too large, or that the real one lacks, and can choose the wrong order."], "caution": "Some of these results are doubtful; see the notes after them.", "structure": {"cell": {"a": 6.827}, "sites": [["Hf", "4a", 0, 0, 0], ["Co", "16e", 0.6259, 0.6259, 0.6259], ["Au", "4c", 0.25, 0.25, 0.25]], "relaxed_in": "r²SCAN", "starting_structure": "a calculated one from the Alexandria database"}, "values": {"log_moment_slope_with_log_volume": 0.89, "hydrostatic_bulk_modulus_GPa": 188}, "ground_state": {"method": "r²SCAN", "program": "dft", "energy_above_hull_meV_per_atom": 41, "magnetic_order": "ferromagnetic"}, "notes_on_the_results": {"notes": ["With 2% less and more volume (steps of 0.02 in ln V), and the shape and atoms relaxed, in the same magnetic order, the pressure changes by +3.90 and −3.60 GPa, which is a bulk modulus of 188 GPa.", "The integral of the spin density's size, which is 1.40 μB per atom, changes by −1.88% when squeezed and by +1.68% when stretched, so d ln m/d ln V is 0.89. The net moment changes by −0.122 and +0.096 μB per formula unit.", "Its elastic constants didn't settle whether the structure is mechanically stable, and these results are for it with its symmetry kept."]}, "run_times": {"this_property": ["r²SCAN relaxation in a fixed cell, 3 runs (6 atoms, 10×10×10 k-mesh, spin-polarised): from 11 s (2 steps) to 13 s (3 steps) on 16 vCPUs (AMD EPYC), summing to 36 s."]}}